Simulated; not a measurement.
{"formula": "CoPt4Cu5", "space_group": "P-1", "property": "electric field gradients and quadrupole couplings", "method": {"name": "r²SCAN", "program": "dft", "known_error": "These runs use the DFT code's usual PAW data, as the ground state did."}, "notes": ["The gradients are for atoms at rest. Vzz is the tensor's principal value of largest size. A coupling is the size of eQVzz/h, for the isotope's tabulated quadrupole moment Q (Stone, IAEA, INDC(NDS)-0833, 2021). A site's number counts its element's sites in the structure's order.", "Spin–orbit coupling is left out, which can move the gradients at and beside Pt. In our tests it moved some heavy elements' by next to nothing, and Bi's in Bi₂Se₃ by over half.", "The gradients are those of the magnetic state, whose order, uneven filling of the orbitals or slight distortion can give a site a gradient or an asymmetry that the structure's symmetry forbids. Where it makes a site's atoms differ, the largest is given. An NQR line leaves out the hyperfine field of that order, which would split it.", "The remaining notes are on the crystal's structure and ground state.", "r²SCAN puts the magnetic metals Cr, Fe and Co too low in energy beside many of their compounds, so one that has been made can seem unstable, most of all where that element is among its competing phases.", "r²SCAN can give a metal moments that are too large, or that the real one lacks, and can choose the wrong order."], "caution": "Some of these results are doubtful; see the notes after them.", "values": {"sites": {"Co": {"Vzz_1e21_V_per_m2": -2.38, "asymmetry": 0.44, "isotope": "59Co", "quadrupole_coupling_size_MHz": 24.2, "highest_NQR_line_MHz": 5.08}, "Pt1": {"Vzz_1e21_V_per_m2": 7.07, "asymmetry": 0.52, "Vzz_axis": "at 37° to its shortest bond (to Co)"}, "Pt2": {"Vzz_1e21_V_per_m2": 7.63, "asymmetry": 0.62, "Vzz_axis": "at 43° to its shortest bond (to Co)"}, "Cu1": {"Vzz_1e21_V_per_m2": 1.6, "asymmetry": 0.18, "isotope": "63Cu", "quadrupole_coupling_size_MHz": 8.49, "highest_NQR_line_MHz": 4.27}, "Cu2": {"Vzz_1e21_V_per_m2": 1.13, "asymmetry": 0.94, "isotope": "63Cu", "quadrupole_coupling_size_MHz": 6.02, "highest_NQR_line_MHz": 3.42}, "Cu3": {"Vzz_1e21_V_per_m2": -0.92, "asymmetry": 0.73, "isotope": "63Cu", "quadrupole_coupling_size_MHz": 4.87, "highest_NQR_line_MHz": 2.64}}}, "structure": {"cell": {"a": 4.466, "b": 5.244, "c": 6.088, "alpha": 76.49, "beta": 74.01, "gamma": 77.46}, "sites": [["Co", "1a", 0, 0, 0], ["Pt", "2i", 0.1892, 0.2982, 0.6075], ["Pt", "2i", 0.3934, 0.1035, 0.1972], ["Cu", "1c", 0, 0.5, 0], ["Cu", "2i", 0.2057, 0.7921, 0.6044], ["Cu", "2i", 0.4069, 0.5947, 0.1973]], "relaxed_in": "r²SCAN", "starting_structure": "a calculated one from the Alexandria database"}, "ground_state": {"method": "r²SCAN", "program": "dft", "energy_above_hull_meV_per_atom": 28, "magnetic_order": "ferromagnetic"}, "notes_on_the_results": {"notes": ["By Löwdin's projections in the DFT code, Pt1's d orbitals hold 9.18 electrons, and dxy + dx²−y² − (dxz + dyz)/2 − dz² is −0.06, with z along the axis of Vzz; Pt2's d orbitals hold 9.17 electrons, and dxy + dx²−y² − (dxz + dyz)/2 − dz² is −0.05, with z along the axis of Vzz. These counts move charge from anions to cations, so they compare only between sites with like neighbours, and to about 0.03 electron. A positive imbalance makes Vzz more positive, but uneven p orbitals, which aren't counted, often outweigh it.", "The gradient at Pt1 and Pt2 is what is left of large parts that cancel.", "At Co, Cu1, Cu2 and Cu3, a coarser mesh of k-points may change the gradient by up to a quarter, or by 0.04 × 10²¹ V/m² where it is small.", "We haven't compared a gradient at Pt1 and Pt2 with measurement, so the known error doesn't cover it.", "Where the asymmetry is near 1, Vzz's sign and axis say little."]}, "run_times": {"this_property": ["r²SCAN single point with electric field gradients (10 atoms, 3,168 k-points, spin-polarised): 8.6 min on 60 vCPUs (Intel Xeon).", "r²SCAN single point with electric field gradients on a coarser k-mesh as a check (10 atoms, 1,485 k-points, spin-polarised): 2.3 min on 16 vCPUs (Intel Xeon).", "r²SCAN single point (10 atoms, 672 k-points, spin-polarised): 3.1 min on 16 vCPUs (AMD EPYC).", "Together these used 10 vCPU-hours."]}}